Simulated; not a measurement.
{"formula": "YBrCl2", "space_group": "C2/m", "property": "band gap", "method": {"name": "HSE06, without phonons or spin–orbit coupling, but for the values that name the coupling", "program": "dft"}, "notes": ["HSE06's band edges were sought on its k-mesh, at points where the ground state's bands lie at or near their edges, and where its own levels pointed to a narrower gap. So a place that symmetry doesn't fix is usually taken from those bands, and is only rough.", "Coordinates of k are in the reciprocal axes of the conventional cell."], "caution": "The crystal's structure or ground state is in some doubt; see the notes after the results.", "structure": {"cell": {"a": 6.815, "b": 12.214, "c": 6.404, "beta": 109.46}, "sites": [["Y", "4g", 0, 0.1674, 0], ["Br", "4i", 0.233, 0, 0.2663], ["Cl", "8j", 0.2454, 0.1825, 0.7575]], "relaxed_in": "r²SCAN+rVV10", "starting_structure": "a calculated one from the Open Quantum Materials Database"}, "values": {"band_gap_eV": 5.33, "gap_type": "indirect", "valence_top_at": "Γ", "conduction_bottom_at": "zone-boundary point k = (0, 1, 0)", "least_direct_gap_eV": 5.53, "least_direct_gap_at": "near k = (0.06, 1, 0.03)", "band_gap_with_spin_orbit_eV": 5.25}, "ground_state": {"method": "r²SCAN+rVV10", "program": "dft", "energy_above_hull_meV_per_atom": 18, "band_gap_eV": 4.55, "magnetic_order": "none"}, "notes_on_the_results": {"notes": ["The gap with spin–orbit coupling is HSE06's, less the 0.08 eV that the coupling takes from the gap in r²SCAN on this structure.", "The remaining notes are on the crystal's structure and ground state.", "Learned potentials relaxed some other structures of this formula and put them higher, and DFT didn't calculate them, so one may still be lower."], "on_the_method": {"known_error": "In our tests on ten ionic halides to which it gave 4 to 6 eV, HSE06 was 1.1 to 2.6 eV narrower than the measured band gap."}}, "run_times": {"this_property": ["HSE06 single point with band energies (8 atoms, 3×3×3 k-mesh, bands at 9 k-points): 11 s on 16 vCPUs (AMD EPYC).", "r²SCAN single point, 2 runs (8 atoms): 7 s (36 k-points) and 16 s (180 k-points) on 4 vCPUs (Intel Xeon).", "r²SCAN single point with band energies, 3 runs (8 atoms, 36 k-points): from 7 s to 13 s (both of those: bands at 10 k-points) on 4 vCPUs, summing to 33 s.", "r²SCAN+SOC single point with band energies (8 atoms, 36 k-points, with a search for the band edges over many further k-points): 9 s on 16 vCPUs (AMD EPYC).", "Together these used 9.1 vCPU-minutes.", "Of these, the runs added for a study of the band edges with spin–orbit coupling (methods run: r²SCAN, r²SCAN+SOC) used 6.1 vCPU-minutes.", "A calculation may also rest on runs that weren't added for it."]}}